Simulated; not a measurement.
{"formula": "CaIn2S4", "space_group": "Imma", "property": "spin–orbit splittings at the band edges", "method": {"name": "r²SCAN with spin–orbit coupling", "program": "dft", "known_error": "In our tests on 11 semiconductors with no atom heavier than tellurium, r²SCAN's split-off energies were typically 5% under the measured ones (in Carrier and Wei, arXiv:cond-mat/0403409), while its gaps are usually too narrow, and its spin splittings have had only one test against measurement (Sakano et al., arXiv:1205.3005)."}, "notes": ["The bands, and so the gap, were made self-consistent with spin–orbit coupling, with no atom moved.", "The crystal has an inversion, which with time reversal keeps every level twofold, so no band's spins are split."], "values": {"r²SCAN_gap_without_the_coupling_eV": 0.88, "r²SCAN_gap_with_the_coupling_eV": 0.88, "valence_top_at": "Γ", "conduction_bottom_at": "Γ", "valence_spin_splitting_meV": 0, "valence_spin_splitting_coefficient_α_eV_Å": 0, "conduction_spin_splitting_meV": 0, "conduction_spin_splitting_coefficient_α_eV_Å": 0}, "measured": ["Measured on CaIn2S4 (Fd-3m): band gap 1.98 eV.", "Measured on CaIn2S4 (Fd-3m): optical gap 2.03 eV (powder, direct, hydrothermal microspheres, UV-Vis DRS Tauc plot)."], "structure": {"cell": {"a": 7.75, "b": 7.957, "c": 10.994}, "sites": [["Ca", "4c", 0.25, 0.25, 0.25], ["In", "4a", 0, 0, 0], ["In", "4e", 0, 0.25, 0.6381], ["S", "8h", 0, 0.0064, 0.2368], ["S", "8i", 0.2342, 0.25, 0.997]], "relaxed_in": "r²SCAN", "starting_structure": "a calculated one from the Materials Project"}, "ground_state": {"method": "r²SCAN", "program": "dft", "energy_above_hull_meV_per_atom": 45, "magnetic_order": "none"}, "notes_on_the_results": {"notes": ["Without the coupling, neither edge is a threefold level that lies clear of the other bands, so no split-off energy is given.", "The remaining notes are on the crystal's structure and ground state.", "At its size, the gap in r²SCAN is typically 20 to 40% too narrow, by our tests, and can be under half the real one."]}, "run_times": {"this_property": ["r²SCAN+SOC single point with band energies (14 atoms, 48 k-points, with a search for the band edges over many further k-points): 14 s on 16 vCPUs (AMD EPYC)."]}}